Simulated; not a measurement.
{"formula": "Ca3Pd2Bi3", "space_group": "Cmcm", "property": "relaxed structure and formation energy", "method": {"name": "r²SCAN+rVV10", "program": "dft"}, "notes": ["A learned potential took the relaxation's first steps, and DFT finished it. No distortion of lower symmetry was looked for, except any that an order of spins or orbitals brings, so the crystal may be unstable against one.", "The values with spin–orbit coupling rest on a further run, with no atom moved. All the others leave it out. In our tests on four compounds of Pb, formation energies lay 0.12 eV per atom below measured enthalpies on average without the coupling, and 0.03 below with it.", "The hull is built from a list of measured and predicted phases of these elements, in the same method. Most of those were relaxed by a learned potential and then loosely by DFT, which in a few left the potential's cell as it was.", "In our tests the cohesive energies of 22 transition metals missed by 0.4 eV per atom on average, and a compound carries its elements' errors in proportion.", "Without spin–orbit coupling, which lowers free atoms of Tl, Pb, Bi and Po, the cohesive energy is too high.", "The states at the Fermi level are averaged over about 0.1 eV.", "A label such as Ca1 counts that element's sites, in the structure's order.", "The formation energy is relative to fcc Ca, fcc Pd (ferromagnetic in r²SCAN+rVV10, unlike the real metal; the moments lower that metal by about 10 meV per Pd atom) and rhombohedral Bi.", "Our list of phases has no other structure of this formula, so none was compared."], "values": {"formation_energy_eV_per_atom": -0.828, "energy_above_hull_meV_per_atom": 24, "cohesive_energy_eV_per_atom": 3.72, "band_gap_eV": 0.0, "states_at_fermi_level_per_eV_per_atom": 0.31, "unenhanced_sommerfeld_coefficient_mJ_per_K2_per_mol_of_atoms": 0.73, "density_g_per_cm3": 7.68, "volume_Å3_per_atom": 25.95, "magnetic_order": "none", "formation_energy_with_spin_orbit_eV_per_atom": -0.805, "band_gap_with_spin_orbit_eV": 0.0, "states_at_fermi_level_with_spin_orbit_per_eV_per_atom": 0.28, "dimensions_of_bonding": 3, "is_polar": false, "nearest_neighbours_Å": {"Pd–Bi": 2.73, "Ca–Pd": 3.24}, "neighbours": {"Ca1": "4 Pd at 3.30 Å, 5 Bi (2 at 3.30, 1 at 3.33 and 2 at 3.39 Å) and 6 Ca (2 at 3.80 and 4 at 4.10 Å)", "Ca2": "4 Pd (1 at 3.24, 2 at 3.36 and 1 at 3.69 Å), 7 Bi at 3.29 to 3.55 Å and 4 Ca (1 at 3.80, 1 at 3.95 and 2 at 4.10 Å)", "Pd": "4 Bi (2 at 2.73, 1 at 2.79 and 1 at 2.95 Å) and 6 Ca at 3.24 to 3.69 Å", "Bi1": "2 Pd at 2.79 Å (106° apart) and 7 Ca (4 at 3.29, 2 at 3.30 and 1 at 3.33 Å)", "Bi2": "3 Pd (2 at 2.73 and 1 at 2.95 Å), 1 Bi at 3.11 Å and 6 Ca at 3.30 to 3.55 Å"}, "lowest_mixture_of_other_formulas": [{"formula": "CaPdBi", "space_group": "Pnma", "share_of_atoms": 0.722, "formation_energy_eV_per_atom": -0.823, "structure_is_from": "the Materials Project"}, {"formula": "Ca11Bi10", "space_group": "I4/mmm", "share_of_atoms": 0.243, "formation_energy_eV_per_atom": -0.98, "structure_is_from": "the Materials Project"}, {"formula": "Ca3Pd4Bi8", "space_group": "Pbam", "share_of_atoms": 0.035, "formation_energy_eV_per_atom": -0.562, "structure_is_from": "the Materials Project"}], "energy_above_that_mixture_meV_per_atom": 24}, "structure": {"cell": {"a": 4.654, "b": 11.337, "c": 15.738}, "sites": [["Ca", "4c", 0, 0.1436, 0.25], ["Ca", "8f", 0, 0.417, 0.1105], ["Pd", "8f", 0, 0.2972, 0.6078], ["Bi", "4c", 0, 0.8502, 0.25], ["Bi", "8f", 0, 0.1284, 0.0346]], "relaxed_in": "r²SCAN+rVV10", "before_relaxation": {"source": "a calculated one from the Alexandria database", "space_group": "Cmcm", "cell": {"a": 4.691, "b": 11.456, "c": 16.031}, "sites": [["Ca", "4c", 0, 0.1461, 0.25], ["Ca", "8f", 0, 0.419, 0.111], ["Pd", "8f", 0, 0.2958, 0.6103], ["Bi", "4c", 0, 0.8537, 0.25], ["Bi", "8f", 0, 0.1308, 0.0341]]}}, "notes_on_the_results": {"notes": ["The relaxed crystal is itself among the listed phases, one from Alexandria.", "No moments survive from a start with parallel spins."], "on_the_method": {"known_error": "On compounds with a large volume per atom in our tests, it missed measured formation enthalpies by 0.06 eV per atom and volumes by 1.7% on average. Its competing phases and elements may have used any of our builds. Put on one zero, their energies agreed within 0.13 meV per atom in nine of ten, but about one magnetic run in fifty ended in another state."}}, "run_times": {"relaxation_and_ground_state": ["The learned potential PET-MAD, first guess at the structure, which DFT may not use (16 atoms): 14 s on 4 vCPUs (AMD EPYC).", "r²SCAN+rVV10 single point, 4 runs (16 atoms): from 16 s (96 k-points, light settings) to 53 s (288 k-points) on 4 vCPUs, summing to 1.9 min.", "r²SCAN+rVV10 relaxation (16 atoms, 96 k-points, 6 steps): 39 s on 4 vCPUs (AMD EPYC 9R45).", "r²SCAN+rVV10 single point with band energies (16 atoms, 120 k-points, bands at 112 k-points): 1.8 min on 4 vCPUs (Intel Xeon 6975P-C).", "r²SCAN+rVV10 single point with density of states (16 atoms, 54 k-points, 432-point k-mesh for the density of states): 4.3 min on 4 vCPUs (AMD EPYC 7571).", "r²SCAN+rVV10+SOC single point with density of states (16 atoms, 54 k-points, 432-point k-mesh for the density of states): 59 s on 16 vCPUs (AMD EPYC).", "Together these used 51 vCPU-minutes."]}}